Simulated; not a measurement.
{"formula": "Rb2Hf3OF12", "space_group": "R-3m", "property": "Bader charges", "method": {"name": "r²SCAN, with Bader's analysis of the density", "program": "our DFT code", "known_error": "In our tests on over 100 crystals, our DFT code's and VASP's mean charges of an element differed by 0.01 e in the median, and by about 0.3 e at most, in perchlorates, where our DFT code's match a calculation with all the electrons."}, "notes": ["A Bader charge is not an oxidation state: in a salt it's usually smaller, and in an alloy it also counts how the atoms share the space.", "Our own script averages the atoms' charges, and gives any maximum of the density on a bond between two like atoms of a non-metal or metalloid to those atoms.", "The values leave out spin–orbit coupling.", "The remaining notes are on the crystal's structure and ground state.", "The gap of a halide in r²SCAN is typically 25 to 35% too narrow, by our tests."], "structure": {"cell": {"a": 7.692, "c": 29.828}, "sites": [["Rb", "3a", 0, 0, 0], ["Rb", "3b", 0, 0, 0.5], ["Rb", "6c", 0, 0, 0.1376], ["Hf", "18h", 0.151, 0.849, 0.2734], ["O", "6c", 0, 0, 0.2878], ["F", "18f", 0.3515, 0, 0], ["F", "18h", 0.1119, 0.8881, 0.5951], ["F", "18h", 0.1442, 0.8558, 0.2071], ["F", "18h", 0.1635, 0.8365, 0.9261]], "relaxed_in": "r²SCAN", "starting_structure": "a measured one from the Crystallography Open Database"}, "values": {"mean_charges_e": {"Rb": 0.93, "Hf": 2.9, "O": -1.3, "F": -0.77}, "mean_basin_volumes_Å3": {"Rb": 25.5, "Hf": 9.3, "O": 12.7, "F": 13.5}}, "ground_state": {"method": "r²SCAN", "program": "our DFT code", "energy_above_hull_meV_per_atom": 0, "magnetic_order": "none"}, "run_times": {"this_property": ["Our DFT code, r²SCAN single point with Bader charges (36 atoms, 108 k-points): 18 s on 16 vCPUs (AMD EPYC)."]}}